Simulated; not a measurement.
{"formula": "CsClF4", "space_group": "I4/mcm", "property": "band gap", "method": {"name": "HSE06, without phonons or spin–orbit coupling, but for the values that name the coupling", "program": "dft"}, "notes": ["HSE06's band edges were sought on its k-mesh, at points where the ground state's bands lie at or near their edges, and where its own levels pointed to a narrower gap. So a place that symmetry doesn't fix is usually taken from those bands, and is only rough.", "Coordinates of k are in the reciprocal axes of the conventional cell."], "structure": {"cell": {"a": 6.665, "c": 11.638}, "sites": [["Cs", "4a", 0, 0, 0.25], ["Cl", "4d", 0, 0.5, 0], ["F", "16l", 0.1364, 0.6364, 0.1102]], "relaxed_in": "r²SCAN", "starting_structure": "a calculated one, made by putting other elements into a structure from the Materials Project or the Crystallography Open Database and relaxing it with the learned potential PET-OMat"}, "values": {"band_gap_eV": 5.58, "gap_type": "indirect", "valence_top_at": "near k = (0.31, 0, 0)", "conduction_bottom_at": "zone-boundary point k = (0, 0, 1)", "least_direct_gap_eV": 5.71, "least_direct_gap_at": "zone-boundary point k = (0, 0, 1)", "band_gap_with_spin_orbit_eV": 5.57}, "ground_state": {"method": "r²SCAN", "program": "dft", "energy_above_hull_meV_per_atom": 15, "band_gap_eV": 4.11, "magnetic_order": "none"}, "notes_on_the_results": {"notes": ["The gap with spin–orbit coupling is HSE06's, less the 0.01 eV that the coupling takes from the gap in r²SCAN on this structure.", "The remaining notes are on the crystal's structure and ground state.", "The crystal lies 15 meV per atom above another structure of this formula, one from Alexandria in space group C2/c."], "on_the_method": {"known_error": "In our tests on ten ionic halides to which it gave 4 to 6 eV, HSE06 was 1.1 to 2.6 eV narrower than the measured band gap."}}, "run_times": {"this_property": ["HSE06 single point with band energies (12 atoms, 3×3×3 k-mesh, bands at 6 k-points): 8 s on 16 vCPUs (AMD EPYC).", "r²SCAN+SOC single point with band energies (12 atoms, 32 k-points, with a search for the band edges over many further k-points): 8 s on 16 vCPUs (Intel Xeon).", "Together these used 4.3 vCPU-minutes.", "Of these, the runs added for a study of the band edges with spin–orbit coupling (methods run: r²SCAN+SOC) used 2.1 vCPU-minutes.", "A calculation may also rest on runs that weren't added for it."]}}